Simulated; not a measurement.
{"formula": "C14H8Mn2MoN12", "space_group": "P-1", "property": "band gap and magnetic moments under pressure", "method": {"name": "r²SCAN+rVV10, from cells of slightly less and more volume with the shape and atoms relaxed, at 0 K", "program": "dft", "known_error": "In our tests of r²SCAN on nine mostly stiff crystals without moments, the gap's dE/d ln V was on average 1.0 eV from the measured one and its dE/dP 7 meV per GPa, though a soft crystal's error per GPa can be many times that, and those tests say nothing of a magnet's slopes."}, "notes": ["The remaining notes are on the crystal's structure and ground state.", "Without a U, the gap in r²SCAN+rVV10 of a compound with moments on an open d shell can be several times too narrow.", "r²SCAN+rVV10 can choose the wrong magnetic order, or give one to a crystal that really has none."], "caution": "The crystal's structure or ground state is in some doubt; see the notes after the results.", "values": {"gap_slope_with_pressure_meV_per_GPa": -180, "gap_slope_with_log_volume_eV": 3.52, "least_direct_gap_slope_with_log_volume_eV": 3.52, "log_moment_slope_with_log_volume": -0.01, "hydrostatic_bulk_modulus_GPa": 19.6}, "structure": {"cell": {"a": 9.714, "b": 9.786, "c": 10.755, "alpha": 95.07, "beta": 104.51, "gamma": 102.31}, "sites": [["Mn", "2i", 0.1151, 0.2334, 0.4726], ["Mn", "2i", 0.3467, 0.7161, 0.1972], ["Mo", "2i", 0.426, 0.7348, 0.7127], ["C", "2i", 0.0124, 0.6205, 0.1955], ["C", "2i", 0.0314, 0.6821, 0.0109], ["C", "2i", 0.0591, 0.97, 0.2492], ["C", "2i", 0.0707, 0.9338, 0.3707], ["C", "2i", 0.127, 0.3986, 0.8819], ["C", "2i", 0.1604, 0.1203, 0.7321], ["C", "2i", 0.2095, 0.772, 0.6761], ["C", "2i", 0.2742, 0.5368, 0.633], ["C", "2i", 0.3569, 0.7321, 0.5064], ["C", "2i", 0.3766, 0.1667, 0.137], ["C", "2i", 0.3995, 0.2502, 0.3738], ["C", "2i", 0.3728, 0.7272, 0.8951], ["C", "2i", 0.4691, 0.9608, 0.7235], ["C", "2i", 0.4789, 0.4373, 0.2321], ["N", "2i", 0.068, 0.1228, 0.6188], ["N", "2i", 0.0873, 0.0645, 0.8131], ["N", "2i", 0.1123, 0.3591, 0.9979], ["N", "2i", 0.0886, 0.7808, 0.6478], ["N", "2i", 0.1107, 0.6707, 0.1275], ["N", "2i", 0.1877, 0.4324, 0.5824], ["N", "2i", 0.2663, 0.1096, 0.0619], ["N", "2i", 0.298, 0.2389, 0.4144], ["N", "2i", 0.3228, 0.7247, 0.394], ["N", "2i", 0.3531, 0.7264, -0.0027], ["N", "2i", 0.4258, 0.5308, 0.2061], ["N", "2i", 0.4964, 0.9162, 0.2616], ["H", "2i", 0.0486, 0.6027, 0.2946], ["H", "2i", 0.0743, 0.7174, 0.9329], ["H", "2i", 0.1406, 0.0146, 0.2026], ["H", "2i", 0.1383, 0.0601, 0.9086], ["H", "2i", 0.1679, 0.939, 0.4478], ["H", "2i", 0.196, 0.3595, 0.0758], ["H", "2i", 0.2326, 0.4368, 0.8661], ["H", "2i", 0.2783, 0.1551, 0.7569]], "relaxed_in": "r²SCAN+rVV10", "starting_structure": "a measured one from the Crystallography Open Database"}, "ground_state": {"method": "r²SCAN+rVV10", "program": "dft", "energy_above_hull_meV_per_atom": 297, "band_gap_eV": 2.09, "magnetic_order": "antiferromagnetic"}, "notes_on_the_results": {"notes": ["With 2% less and more volume (steps of 0.02 in ln V), and the shape and atoms relaxed, in the same magnetic order, the pressure changes by +0.39 and −0.40 GPa, which is a bulk modulus of 19.6 GPa. Each 1% of volume changes a by 0.19%, b by 0.53% and c by 0.28%, and the angles too.", "The r²SCAN+rVV10 gap changes by −67 meV when squeezed and by +73 meV when stretched, so dE/d ln V is 3.52 eV and dE/dP is −179.8 meV per GPa.", "The gap stays direct, so the least direct gap has nearly the same slope.", "The integral of the spin density's size, which is 0.27 μB per atom, changes by +0.02% when squeezed and by −0.01% when stretched, so d ln m/d ln V is −0.01.", "The remaining notes are on the crystal's structure and ground state.", "The crystal's relaxation moved far from the starting structure."]}, "run_times": {"this_property": ["r²SCAN+rVV10 relaxation in a fixed cell, 11 runs (74 atoms, 48 k-points, spin-polarised): from 3.0 min (4 steps) to 20 min (7 steps) on 16 vCPUs, summing to 1.7 h.", "r²SCAN+rVV10 single point with band energies, 3 runs (74 atoms, 48 k-points, bands at 72 k-points, spin-polarised): 3.8 to 5.3 min each on 16 vCPUs (Intel Xeon), summing to 14 min.", "Together these used 31 vCPU-hours."]}}